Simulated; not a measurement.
{"formula": "Hf2NbAu", "space_group": "P4/mmm", "property": "Bader charges", "method": {"name": "r²SCAN, with Bader's analysis of the density", "program": "our DFT code", "known_error": "In our tests on over 100 crystals, our DFT code's and VASP's mean charges of an element differed by 0.01 e in the median, and by about 0.3 e at most, in perchlorates, where our DFT code's match a calculation with all the electrons."}, "notes": ["A Bader charge is not an oxidation state: in a salt it's usually smaller, and in an alloy it also counts how the atoms share the space.", "Our own script averages the atoms' charges, and gives any maximum of the density on a bond between two like atoms of a non-metal or metalloid to those atoms.", "Electrons between the atoms, as in an electride, count as an atom's unless the density has a maximum there.", "The values leave out spin–orbit coupling."], "values": {"mean_charges_e": {"Hf": 1.04, "Nb": -0.5, "Au": -1.59}, "mean_basin_volumes_Å3": {"Hf": 16.2, "Nb": 20.7, "Au": 24.9}}, "structure": {"cell": {"a": 3.41, "c": 6.703}, "sites": [["Hf", "2g", 0, 0, 0.2444], ["Nb", "1c", 0.5, 0.5, 0], ["Au", "1d", 0.5, 0.5, 0.5]], "relaxed_in": "r²SCAN", "starting_structure": "a calculated one from the Alexandria database"}, "ground_state": {"method": "r²SCAN", "program": "our DFT code", "energy_above_hull_meV_per_atom": 58, "magnetic_order": "none"}, "run_times": {"this_property": ["Our DFT code, r²SCAN single point with Bader charges (4 atoms, 2,700 k-points): 26 s on 4 vCPUs (AMD EPYC)."]}}